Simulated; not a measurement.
{"formula": "CsIrWO6", "space_group": "Imma", "property": "Mössbauer parameters", "of": {"nucleus": "193Ir"}, "method": {"name": "r²SCAN", "program": "dft", "known_error": "These runs use the DFT code's usual PAW data, as the ground state did."}, "notes": ["The hyperfine field rests on the calculated magnetic order, leaves out its orbital and dipolar parts, which can be as large, and isn't given as a value. It has hardly been tested at this nucleus, and may be several times off.", "Spin–orbit coupling is left out, which can move the gradients at and beside Ir and W. In our tests it moved some heavy elements' by next to nothing, and Bi's in Bi₂Se₃ by over half.", "The gradients are those of the magnetic state, whose order, uneven filling of the orbitals or slight distortion can give a site a gradient or an asymmetry that the structure's symmetry forbids.", "The gradient at Ir depends on how its open d shell is filled, which spin–orbit coupling, left out here, can change. In our tests on four salts of Fe with nearly degenerate d orbitals, the splittings were mostly 1.6 to 3 times too large.", "The remaining notes are on the crystal's structure and ground state.", "Without a U, r²SCAN can turn an insulating oxide or halide with moments into a metal.", "The magnetic orders were compared without spin–orbit coupling, which is strong on Ir, and can change which is lowest.", "r²SCAN can give a metal moments that are too large, or that the real one lacks, and can choose the wrong order."], "values": {"sites": {"Ir": {"isomer_shift_mm_per_s": -0.17, "quadrupole_splitting_mm_per_s": -5.11, "Vzz_1e21_V_per_m2": -32.0, "asymmetry": 0.47, "Vzz_axis": "at 50° to its shortest bond (to O)", "contact_hyperfine_field_T": null}}}, "structure": {"cell": {"a": 7.124, "b": 7.305, "c": 10.282}, "sites": [["Cs", "4e", 0, 0.25, 0.6236], ["Ir", "4c", 0.25, 0.25, 0.25], ["W", "4a", 0, 0, 0], ["O", "4e", 0, 0.25, 0.3196], ["O", "4e", 0, 0.25, 0.9381], ["O", "16j", 0.1891, 0.0622, 0.1218]], "relaxed_in": "r²SCAN", "starting_structure": "a calculated one from the Alexandria database"}, "ground_state": {"method": "r²SCAN", "program": "dft", "energy_above_hull_meV_per_atom": 38, "magnetic_order": "antiferromagnetic"}, "notes_on_the_results": {"notes": ["The parameters are for atoms at rest. Velocities are for the γ ray of 73 keV. The splitting has the sign of eQVzz, for the ground level's tabulated quadrupole moment Q of +751 mb (Stone, IAEA, INDC(NDS)-0833, 2021).", "At Ir the calculation gives a contact hyperfine field of size 50.2 T.", "By Löwdin's projections in the DFT code, Ir's d orbitals hold 6.71 electrons, and dxy + dx²−y² − (dxz + dyz)/2 − dz² is −0.36, with z along the axis of Vzz. These counts move charge from anions to cations, so they compare only between sites with like neighbours, and to about 0.03 electron. A positive imbalance makes Vzz more positive, but uneven p orbitals, which aren't counted, often outweigh it.", "The isomer shift is against Ir metal, from the density at the nucleus by a straight line that is fitted to the measured shifts of 7 sites. So few sites make the known error itself unsure, and five of them are complex ions, which we calculated in salts of our own choice.", "The remaining notes are on the crystal's structure and ground state.", "We don't give the band gap with spin–orbit coupling, which is in doubt."]}, "run_times": {"this_property": ["r²SCAN single point with electric field gradients (18 atoms, 9×9×9 k-mesh, spin-polarised): 62 s on 16 vCPUs (Intel Xeon).", "r²SCAN single point with electric field gradients on a coarser k-mesh as a check (18 atoms, 7×7×7 k-mesh, spin-polarised): 6.9 min on 4 vCPUs (Intel Xeon).", "r²SCAN single point (18 atoms, 7×7×7 k-mesh, spin-polarised): 2.2 min on 16 vCPUs (Intel Xeon).", "Together these used 79 vCPU-minutes."]}}